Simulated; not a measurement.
{"formula": "Mg4TeSe2S", "space_group": "P-4m2", "property": "point defect", "of": {"defect": "S vacancy"}, "method": {"name": "HSE06 supercell at one k-point, with the atoms held where r²SCAN+rVV10 left them after a search in PBEsol, and corrected for its size", "program": "VASP 6.6.1, with our DFT code for the band gap and the permittivities, and pydefect 0.10.1 for the correction", "known_error": "Seven anion vacancies' levels were 0.5 eV from measured ones on average."}, "notes": ["Charges from +2 to −2 were calculated, in a supercell of 48 atoms whose images lie 9.5 Å apart. There, at one mean-value k-point, away from Γ, VASP relaxed 13 defect structures with PBEsol, and then, with r²SCAN+rVV10, the best at each charge that the defect held. A relaxation stops, often at its first step in the second functional, once it is predicted to gain under 4 meV more in the first or 8 meV in the second, and that gain is counted. One that runs out of steps may have up to 50 meV left. The size correction (after Kumagai and Oba) uses a static permittivity of 6.8 to 6.9 by axis.", "The remaining notes are on the crystal's structure and ground state.", "The gap in r²SCAN+rVV10 is typically 20 to 30% too narrow, by our tests."], "caution": "Some of these results are doubtful; see the notes after them.", "structure": {"cell": {"a": 4.259, "c": 11.794}, "sites": [["Mg", "2g", 0, 0.5, 0.1467], ["Mg", "2g", 0, 0.5, 0.6077], ["Te", "1a", 0, 0, 0], ["Se", "2f", 0.5, 0.5, 0.2702], ["S", "1d", 0, 0, 0.5]], "relaxed_in": "r²SCAN+rVV10", "starting_structure": "a calculated one, made by putting other elements into a structure from the Materials Project or the Crystallography Open Database and relaxing it with the learned potential PET-OMat"}, "values": {"host_band_gap_eV": 2.86, "stable_charges": [2, 0], "further_charges_may_be_stable": true, "transition_levels": [{"charges": "+2/0", "above_valence_band_eV": 1.27, "below_conduction_band_eV": 1.6}]}, "ground_state": {"method": "r²SCAN+rVV10", "program": "our DFT code", "energy_above_hull_meV_per_atom": 48, "magnetic_order": "none"}, "notes_on_the_results": {"notes": ["VASP then ran HSE06 on four of the defect's structures and on the perfect cell, with the atoms held. Those are the states that were stable in r²SCAN or might become so, and the hybrid hasn't tested any other charge. The valence-band top is the perfect cell's highest level, moved by r²SCAN's step from its k-point to the true top, and the gap of 2.9 eV is HSE06's by our DFT code. These values leave out spin–orbit coupling, which narrows the ground state's gap by 0.05 eV.", "As the Fermi level rises through the gap, the defect's charge goes from +2 to 0. (+2/0) lies 1.27 eV above the valence-band top and 1.60 eV below the conduction-band bottom. It takes more than one electron at once, but there the charge +1 lies 0.05 eV higher, so near that a negative U isn't shown. No negative state was found to be stable in the gap (though the crossing (0/−1) lies only 0.11 eV inside the conduction band).", "Counting from the valence-band top, the study from r²SCAN+rVV10's energies, in the same gap, has (+2/+1) at 1.12 eV; (+1/0) at 1.20 eV.", "At a charge of +2, its 4 nearest Mg (at first 2.48 Å away) move about 0.7 Å outwards. At a charge of 0, its 4 nearest Mg (at first 2.48 Å away) move about 0.2 Å inwards.", "HSE06 often makes so wide a gap too narrow, by a few tenths of an eV or, in the widest, by over 2 eV, so levels may lie further from one edge or both than is given, and one just inside the true gap may be missed."]}, "run_times": {"this_property": ["Our DFT code, r²SCAN single point, 2 runs (8 atoms): 8 s (50 k-points) and 14 s (196 k-points) on 4 vCPUs (AMD EPYC).", "Our DFT code, r²SCAN single point with band energies, 2 runs (8 atoms, 50 k-points): 8 s (bands at 11 k-points) and 14 s (bands at 41 k-points) on 4 vCPUs (AMD EPYC).", "Our DFT code, HSE06 single point with band energies (8 atoms, 50 k-points, bands at 3 k-points): 52 s on 16 vCPUs (AMD EPYC).", "Our DFT code, r²SCAN single point with band energies (8 atoms, 147 k-points, bands at 4 k-points): 11 s on 4 vCPUs (AMD EPYC).", "Our DFT code, r²SCAN DFPT Γ-point phonons, permittivity and Born charges with their ground state (8 atoms, 100 k-points, further k-points of its own for the field's response): 35 s on 16 vCPUs (AMD EPYC).", "pydefect, finite-size charge corrections, 17 runs: 2 to 5 s each on 4 vCPUs, summing to 44 s.", "Its runs, timed or not, include those on the perfect crystal, and the semilocal search for the defect's structures."]}}